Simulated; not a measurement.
{"formula": "Rb2ZrS4", "space_group": "Pbca", "property": "electric field gradients and quadrupole couplings", "method": {"name": "r²SCAN+rVV10", "program": "dft", "known_error": "In our tests on 74 crystals, 83 quadrupole couplings of various elements lay typically 10% from the measured ones, and within 25% four times in five, though small ones can be far off."}, "notes": ["The gradients are for atoms at rest. Vzz is the tensor's principal value of largest size. A coupling is the size of eQVzz/h, for the isotope's tabulated quadrupole moment Q (Stone, IAEA, INDC(NDS)-0833, 2021). A site's number counts its element's sites in the structure's order.", "The remaining notes are on the crystal's structure and ground state.", "The gap in r²SCAN+rVV10 is typically 20 to 30% too narrow, by our tests."], "structure": {"cell": {"a": 6.737, "b": 23.548, "c": 9.763}, "sites": [["Rb", "8c", 0.0445, 0.1983, 0.0658], ["Rb", "8c", 0.1923, 0.5348, 0.3562], ["Zr", "8c", 0.038, 0.1315, 0.6722], ["S", "8c", 0.0489, 0.159, 0.4141], ["S", "8c", 0.1295, 0.5878, 0.0416], ["S", "8c", 0.1485, 0.5676, 0.669], ["S", "8c", 0.2221, 0.7041, 0.765]], "relaxed_in": "r²SCAN+rVV10", "starting_structure": "a calculated one from the Materials Project"}, "values": {"sites": {"Rb1": {"Vzz_1e21_V_per_m2": -3.22, "asymmetry": 0.58, "Vzz_axis": "at 28° to its shortest bond (to S)", "isotope": "87Rb", "quadrupole_coupling_size_MHz": 10.4, "highest_NQR_line_MHz": 5.48}, "Rb2": {"Vzz_1e21_V_per_m2": -5.51, "asymmetry": 0.46, "Vzz_axis": "at 25° to its shortest bond (to S)", "isotope": "87Rb", "quadrupole_coupling_size_MHz": 17.8, "highest_NQR_line_MHz": 9.2}, "Zr": {"Vzz_1e21_V_per_m2": 6.37, "asymmetry": 0.7, "isotope": "91Zr", "quadrupole_coupling_size_MHz": 27.1, "highest_NQR_line_MHz": 7.54}, "S1": {"Vzz_1e21_V_per_m2": 26.2, "asymmetry": 0.29, "isotope": "33S", "quadrupole_coupling_size_MHz": 43.9, "highest_NQR_line_MHz": 22.2}, "S2": {"Vzz_1e21_V_per_m2": 26.2, "asymmetry": 0.25, "isotope": "33S", "quadrupole_coupling_size_MHz": 43.9, "highest_NQR_line_MHz": 22.2}, "S3": {"Vzz_1e21_V_per_m2": -1.88, "asymmetry": 0.48, "isotope": "33S", "quadrupole_coupling_size_MHz": 3.16, "highest_NQR_line_MHz": 1.64}, "S4": {"Vzz_1e21_V_per_m2": 1.79, "asymmetry": 0.41, "isotope": "33S", "quadrupole_coupling_size_MHz": 3.0, "highest_NQR_line_MHz": 1.54}}}, "ground_state": {"method": "r²SCAN+rVV10", "program": "dft", "energy_above_hull_meV_per_atom": 0, "magnetic_order": "none"}, "run_times": {"this_property": ["r²SCAN+rVV10 single point with electric field gradients (56 atoms, 24 k-points): 36 s on 16 vCPUs (AMD EPYC)."]}}